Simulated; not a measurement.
{"formula": "CdP2O6", "space_group": "C2/c", "property": "dielectric response", "method": {"name": "r²SCAN perturbation theory, at 0 K", "program": "dft", "known_error": "In our tests against measurements, in r²SCAN, electronic permittivities of main-group and closed-shell compounds were typically 4% too high (65 crystals), and static ones under 20 were 4% off (85, mostly measured at room temperature)."}, "notes": ["The indices and the reflectance, at normal incidence, hold well below the gap and above the vibrations, and the polarisability is by Clausius and Mossotti's relation. A single permittivity is a mean over directions, and the single index and the reflectance follow from the mean electronic permittivity. The principal indices are listed lowest first, and the birefringence is their spread.", "Tensors have x along a and y in the plane of a and b, and a Born tensor is that of the atom at its site's listed position, with a row for each direction of the field. An element's sites are numbered in the structure's order.", "The listed frequencies are harmonic, at Γ and transverse, with each degenerate set given once. Stability away from Γ wasn't calculated.", "The remaining notes are on the crystal's structure and ground state.", "A real form can lie above another if it is made at high pressure or temperature. DFT can also misrank two forms, as r²SCAN puts rutile above anatase, and hcp Co above bcc.", "The gap in r²SCAN is typically 20 to 30% too narrow, by our tests."], "values": {"static_permittivity": 6.08, "electronic_permittivity": 2.59, "ionic_permittivity": 3.49, "refractive_index": 1.61, "principal_refractive_indices": [1.599, 1.608, 1.619], "birefringence": 0.02, "reflectance_below_the_gap": 0.054, "electronic_polarisability_Å3_per_formula_unit": 10.1, "static_permittivity_tensor": [[6.3, 0, 0.67], [0, 6.37, 0], [0.67, 0, 5.56]], "electronic_permittivity_tensor": [[2.57, 0, 0.01], [0, 2.62, 0], [0.01, 0, 2.58]], "born_charges_e": [{"site": "Cd1", "mean": 2.49, "tensor": [[2.48, 0.06, -0.17], [-0.02, 2.4, 0.01], [-0.22, 0.28, 2.59]]}, {"site": "Cd2", "mean": 2.61, "tensor": [[2.58, 0, -0.16], [0, 2.63, 0], [0.05, 0, 2.61]]}, {"site": "P1", "mean": 3.57, "tensor": [[3.49, 0.08, 0.14], [-0.23, 3.9, 0.37], [0.05, -0.51, 3.33]]}, {"site": "P2", "mean": 3.59, "tensor": [[3.55, -0.57, 0.47], [-0.17, 3.68, -0.03], [0.32, 0.38, 3.55]]}, {"site": "O1", "mean": -1.61, "tensor": [[-1.99, -0.13, 0.36], [-0.37, -1.33, 0.49], [0.4, 0.24, -1.51]]}, {"site": "O2", "mean": -1.47, "tensor": [[-1.23, -0.48, 0.3], [-0.48, -1.86, 0.47], [0.29, 0.56, -1.33]]}, {"site": "O3", "mean": -1.73, "tensor": [[-1.56, 0.74, -0.57], [0.79, -2.03, 0.8], [-0.54, 0.74, -1.6]]}, {"site": "O4", "mean": -1.76, "tensor": [[-1.39, 0.81, -0.67], [0.69, -2.04, 0.96], [-0.56, 0.98, -1.85]]}, {"site": "O5", "mean": -1.66, "tensor": [[-2.35, -0.56, 0.03], [-0.46, -1.41, 0.32], [-0.12, 0.24, -1.23]]}, {"site": "O6", "mean": -1.48, "tensor": [[-1.05, 0.2, 0.11], [0.24, -1.42, -0.65], [0.25, -0.73, -1.96]]}], "infrared_active_frequencies_cm-1": [55, 62, 79, 85, 100, 110, 115, 115, 138, 139, 145, 153, 172, 179, 185, 202, 218, 224, 277, 283, 307, 308, 308, 316, 359, 360, 386, 388, 452, 452, 477, 482, 513, 525, 533, 540, 569, 571, 695, 700, 715, 725, 981, 996, 1018, 1024, 1086, 1101, 1105, 1110, 1258, 1282, 1293, 1302], "permittivity_that_each_adds": [0.07, 0.26, 0.07, 0.22, 0.0, 0.08, 0.09, 0.11, 0.01, 0.28, 0.01, 0.23, 0.2, 0.26, 0.17, 0.06, 0.02, 0.11, 0.03, 0.0, 0.0, 0.01, 0.02, 0.05, 0.01, 0.0, 0.01, 0.0, 0.0, 0.03, 0.09, 0.1, 0.17, 0.08, 0.0, 0.02, 0.01, 0.01, 0.0, 0.02, 0.04, 0.01, 0.13, 0.04, 0.07, 0.12, 0.03, 0.0, 0.02, 0.0, 0.03, 0.0, 0.06, 0.04], "other_optical_frequencies_cm-1": [66, 70, 70, 83, 90, 103, 114, 129, 137, 158, 172, 176, 183, 206, 209, 252, 256, 300, 316, 329, 340, 360, 365, 392, 404, 425, 433, 440, 440, 501, 522, 550, 552, 582, 585, 652, 666, 771, 794, 901, 902, 1033, 1043, 1062, 1068, 1129, 1148, 1256, 1279, 1280, 1331], "highest_polar_longitudinal_frequency_cm-1": 1360}, "structure": {"cell": {"a": 12.498, "b": 8.648, "c": 10.473, "beta": 119.87}, "sites": [["Cd", "4c", 0.25, 0.25, 0], ["Cd", "4e", 0, 0.5356, 0.25], ["P", "8f", 0.0074, 0.2304, 0.4778], ["P", "8f", 0.1892, 0, 0.6899], ["O", "8f", 0.0415, 0.2584, 0.9184], ["O", "8f", 0.0489, 0.3633, 0.4257], ["O", "8f", 0.0931, 0.1361, 0.163], ["O", "8f", 0.1175, 0.1077, 0.5483], ["O", "8f", 0.2064, 0.4308, 0.8239], ["O", "8f", 0.219, 0.079, 0.8277]], "relaxed_in": "r²SCAN", "starting_structure": "a measured one from the Crystallography Open Database"}, "ground_state": {"method": "r²SCAN", "program": "dft", "energy_above_hull_meV_per_atom": 7, "magnetic_order": "none"}, "notes_on_the_results": {"notes": ["Of the 3.49 that the ions add to the mean permittivity, 0.28 comes from the vibration at 139 cm⁻¹ (kinetic energy 46% Cd, 42% O and 12% P). The lowest vibration that adds 0.1 or more is at 62 cm⁻¹ (63% O, 24% P and 14% Cd), and adds 0.26. The polar vibrations' mean frequency, weighted by what each adds and taken over inverse squares, is 137 cm⁻¹. That leaves out those under 62 cm⁻¹, which together add only 0.07.", "The lowest optical vibration's kinetic energy is 50% Cd, 32% O and 19% P, and the highest one's 59% O and 41% P.", "The structure's symmetry forbids piezoelectricity.", "The remaining notes are on the crystal's structure and ground state.", "The crystal lies 7 meV per atom above another structure of this formula, one from the Materials Project in space group Pbca."]}, "run_times": {"this_property": ["r²SCAN DFPT Γ-point phonons, permittivity and Born charges with their ground state (36 atoms, 18 k-points, further k-points of its own for the field's response): 3.0 min on 16 vCPUs (Intel Xeon)."]}}